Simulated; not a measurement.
{"formula": "Ba4HfTi3O12", "space_group": "I4mm", "property": "surface energy and band edges", "of": {"face": "(1 1 0)", "terminations": ["half a plane of O, with Ba2Ti2O2 at 1.40 Å beneath it as cut", "half a plane of O, with Ba2HfTiO2 at 1.45 Å beneath it as cut"]}, "method": {"name": "r²SCAN on a slab, with HSE06 for the band edges that are marked so", "program": "dft", "known_error": "In our tests on ten faces, ionisation energies were on average 0.4 eV off in HSE06 and 0.8 in r²SCAN, and up to 1.1 and 1.7 too low (MgO), and seven faces' affinities 0.3 and 0.4 eV off on average, and up to 0.9 and 1.2; the surface energy is untested."}, "notes": ["Those differ slightly, which adds to the error of any difference between the runs, and can by itself fail a check.", "The band edges are the crystal's own, and leave out the face's states in the gap, which either side may hold.", "The cut leaves half of one plane on each side, and a face that ends in a whole plane can have very different values.", "The cut breaks 25.7 Ba–O (2.83 to 2.92 Å), 6.4 Ti–O (1.96 to 2.02 Å) and 2.1 Hf–O (2.08 Å) bonds per nm², for the two new faces together.", "The slab's two sides differ, so its energy and stress are their means, and any pair of numbers is in the order of the terminations.", "The slab is bare and stoichiometric. A learned potential (PET-OMat) chose its cut and starting positions, from which r²SCAN relaxed it, with its middle held. A reconstruction may have been missed.", "The values leave out spin–orbit coupling.", "The remaining notes are on the crystal's structure and ground state.", "The gap in r²SCAN is typically 20 to 30% too narrow, by our tests."], "structure": {"cell": {"a": 8.061, "c": 8.185}, "sites": [["Ba", "8c", 0.2493, 0.2493, 0], ["Hf", "2a", 0, 0, 0.2527], ["Ti", "2a", 0, 0, 0.7507], ["Ti", "4b", 0, 0.5, 0.2377], ["O", "2a", 0, 0, 0.0001], ["O", "2a", 0, 0, 0.5129], ["O", "4b", 0, 0.5, 0.0154], ["O", "8d", 0.2496, 0, 0.7557], ["O", "8d", 0.2574, 0, 0.2584]], "relaxed_in": "r²SCAN", "starting_structure": "an ordered model of a disordered alloy, made by putting other elements into a structure from the Materials Project or the Crystallography Open Database and relaxing it with the learned potential PET-OMat", "slab": {"atoms": 60, "thickness_A": 17.1, "surface_cell": {"a": 7.02, "b": 7.02, "gamma": 108.6}}}, "values": {"mean_surface_energy_J_per_m2": 1.3, "ionisation_energy_eV": [6.07, 6.2], "electron_affinity_eV": [3.57, 3.7], "ionisation_energy_hse06_eV": [6.78, 6.9], "electron_affinity_hse06_eV": [3.19, 3.31], "filled_surface_states_above_valence_top_eV": 0.15, "mean_tensile_surface_stress_averaged_over_directions_N_per_m": -0.2, "outer_atoms_move_out_from_slab_middle_A": [{"O": {"least": -0.31, "greatest": -0.21}}, {"O": -0.29}]}, "ground_state": {"method": "r²SCAN", "program": "dft", "energy_above_hull_meV_per_atom": 8, "magnetic_order": "none"}, "notes_on_the_results": {"notes": ["Another cut of this face gives 1.35 J/m², as the mean of its two sides."]}, "run_times": {"this_property": ["The learned potential PET-OMat, first guess at the structure, which DFT may not use (20 atoms): 8 s on 4 vCPUs (Intel Xeon).", "The learned potential PET-OMat, screening and relaxations of candidate slabs, 6 runs (at most 128 atoms): from 68 s (1 face) to 6.4 min (12 faces) on 16 vCPUs (AMD EPYC), summing to 15 min.", "r²SCAN single point, 23 runs: from 18 s (40 atoms, 9 k-points, cell with vacuum) to 11 min (120 atoms, 40 k-points, cell with vacuum) on 16 vCPUs, summing to 40 min.", "r²SCAN single point, 7 runs: from 20 s to 28 s (both of those: 20 atoms, 45 k-points) on 4 vCPUs (AMD EPYC), summing to 2.8 min.", "r²SCAN relaxation in a fixed cell, 6 runs (cell with vacuum): from 32 s (40 atoms, 9 k-points, 7 steps) to 77 s (60 atoms, 9 k-points, 8 steps) on 16 vCPUs (AMD EPYC), summing to 5.0 min.", "r²SCAN single point with band energies, 3 runs (9 k-points, cell with vacuum): from 54 s (60 atoms, bands at 13 k-points) to 2.4 min (100 atoms, bands at 16 k-points) on 16 vCPUs (AMD EPYC), summing to 4.5 min.", "r²SCAN single point with band energies, 2 runs (20 atoms, bands at 1 k-point): 15 s (3×3×3 k-mesh) and 16 s (32 k-points) on 4 vCPUs (AMD EPYC).", "HSE06 single point (20 atoms, 32 k-points): 25 s on 16 vCPUs (AMD EPYC).", "HSE06 single point, 3 runs (4 k-points, cell with vacuum): from 7.5 min (40 atoms) to 21 min (60 atoms) on 16 vCPUs (AMD EPYC), summing to 38 min.", "r²SCAN single point, 2 runs (100 atoms, cell with vacuum): 3.3 min (9 k-points) and 8.1 min (49 k-points) on 16 vCPUs (AMD EPYC).", "Together these used 31 vCPU-hours.", "These runs were for 8 cuts of its faces together."]}}